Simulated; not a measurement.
{"subject": "Segregation of W in place of Si to the Σ9 (221)[1-10] symmetric tilt boundary of CoSi2 (fluorite)", "series": ["Guests in place of Si at the Σ9 (221)[1-10] symmetric tilt boundary of CoSi2 (fluorite), in which the guest changes", "W in place of Si at the grain boundaries of CoSi2 (fluorite), in which the boundary changes"], "method": "Plane-wave PAW r²SCAN, at a cutoff of 510 eV, with no spin–orbit coupling, zero-point energy or entropy. The periodic cell has 252 sites and one guest for every 1.27 nm² of the boundary, 11.3 Å from its images. Its size is fixed, and its second boundary, whose atoms are held, is 12.5 Å away. The learned potential PET-MAD proposed forms at the boundary from 55 starts. r²SCAN relaxed 6 of those forms, mostly the likeliest to be lowest. The perfect crystal, in a cell of 96 sites, was searched likewise. Throughout, the perfect crystal included, the guest replaces one Si atom. It may prefer another sort of site, which isn't compared here. A guest beside a vacancy wasn't tried, and a large one may lie lower there. Relaxations ran to 0.015 eV/Å, looser than the program's default, on 4 k-points with a Gaussian smearing of 0.25 eV. Each energy is a single point on 20 k-points, at a smearing of 0.15 eV, with a search for lower electronic states, extrapolated to no smearing. In those the program solves a few k-points and interpolates to the rest, which isn't its default, and the search's trials take a coarser mesh. The other cells' meshes are about as dense. The other methods are such single points on r²SCAN's lowest structures, scaled to their own volume of CoSi2: PBEsol (390 eV, lengths × 0.9993) and RPBE (390 eV, lengths × 1.0144). Neighbours are an element's atoms up to 1.25 times as far as its nearest. A segregation energy is a form's energy less that of the guest's lowest form in the perfect crystal, so a negative one means that the boundary binds it. Whether the guest would dissolve or precipitate isn't tested.", "known_errors": "In our tests on 6 cases in conducting compounds, twice the area moved the lowest segregation energy by 0.03 eV on average (3% of the mean size, and at most 0.05 eV), and the change in the work of separation by 0.02 eV on average (2% of the mean size, and at most 0.03 eV). Harder searches on other potentials found a form over 0.05 eV lower, in the bulk or at the boundary, in 1 of 20 random cases, and on the faces in 1 of 20. The wider cells were of NiAl, RuAl and TiN, the searches were in those, ZrN and TaN, and neither had a silicide or an antisite. ", "lab_check": "Too few measurements could be compared to pass or fail our segregation energies in conducting compounds. Against the only one, a loosely measured free energy in NiAl, r²SCAN bound the guest too strongly, by 438% of the measured size.", "clean_boundary": {"method": "r²SCAN", "crystal": "fluorite", "sigma": 9, "disorientation_deg": 38.94, "energy_J_m2": 0.974, "excess_volume_A": 0.09, "work_of_separation_J_m2": 2.75, "roomiest_hole_radius_A": 2.41, "roomiest_hole_radius_in_the_bulk_A": 2.3, "repeat_in_coincidence_cells": 1, "found_by": "A search of 718 trials on interatomic potentials, ranked by the learned PET-MAD, varied the grains' slide, the boundary's number of atoms and its repeat, at the crystal's composition. r²SCAN relaxed the lowest candidates, and this is the lowest of those that ended soundly, or the simplest that ties with it. Another form lies within 3% of its energy."}, "in_the_perfect_crystal": [{"form": "in place of Si", "r²SCAN": {"site_without_the_guest": {"neighbours": "4 Co at a mean 2.30 Å and 6 Si at a mean 2.66 Å", "Voronoi_volume_A3": 13.5}, "guest_to_neighbours_A": {"Co": [2.32, 2.32, 2.32, 2.32], "Si": [2.69, 2.69, 2.69, 2.69, 2.69, 2.69]}, "guest_Voronoi_volume_A3": 14.0, "largest_move_of_the_host_A": 0.04, "guest_Bader_charge_e": 0.88}}], "at_the_boundary": [{"form": "off its site, 0.9 Å from the plane, with one Si site left empty 2.5 Å away", "such_places_per_nm2": 4.72, "r²SCAN": {"site_without_the_guest": {"neighbours": "3 Co at a mean 2.24 Å and 5 Si at a mean 2.55 Å", "Voronoi_volume_A3": 13.9}, "guest_off_that_site_A": 2.52, "guest_to_neighbours_A": {"Si": [2.45, 2.46, 2.54, 2.55, 2.58, 2.59, 2.82, 2.83, 2.98], "Co": [2.63, 2.76, 2.79, 2.85, 2.86, 2.9, 2.91]}, "guest_Voronoi_volume_A3": 12.6, "largest_move_of_the_host_A": 1.18, "guest_Bader_charge_e": 0.46, "segregation_energy_eV": -0.86}}, {"form": "off its site, 0.8 Å from the plane, with one Si site (the tightest) left empty 2.4 Å away", "such_places_per_nm2": 4.72, "r²SCAN": {"site_without_the_guest": {"neighbours": "4 Co at a mean 2.22 Å and 5 Si at a mean 2.61 Å", "Voronoi_volume_A3": 12.9}, "guest_off_that_site_A": 2.43, "guest_to_neighbours_A": {"Si": [2.53, 2.54, 2.58, 2.58, 2.6, 2.6, 2.8, 2.86, 2.98], "Co": [2.67, 2.75, 2.77, 2.78, 2.81, 3.01, 3.02]}, "guest_Voronoi_volume_A3": 13.1, "largest_move_of_the_host_A": 0.3, "guest_Bader_charge_e": 0.63, "segregation_energy_eV": -0.22}}, {"form": "in place of Si, 0.8 Å from the plane (the roomiest site)", "such_places_per_nm2": 4.72, "r²SCAN": {"site_without_the_guest": {"neighbours": "4 Co at a mean 2.36 Å and 6 Si at a mean 2.69 Å", "Voronoi_volume_A3": 14.7}, "guest_to_neighbours_A": {"Co": [2.36, 2.36, 2.47, 2.5], "Si": [2.64, 2.7, 2.71, 2.71, 2.84, 2.84, 2.93]}, "guest_Voronoi_volume_A3": 15.4, "largest_move_of_the_host_A": 0.21, "guest_Bader_charge_e": 0.9, "segregation_energy_eV": -0.17}}, {"form": "in place of Si, 2.8 Å from the plane", "such_places_per_nm2": 4.72, "r²SCAN": {"site_without_the_guest": {"neighbours": "4 Co at a mean 2.27 Å and 6 Si at a mean 2.69 Å", "Voronoi_volume_A3": 13.5}, "guest_to_neighbours_A": {"Co": [2.27, 2.32, 2.32, 2.33], "Si": [2.66, 2.71, 2.72, 2.72, 2.76, 2.76]}, "guest_Voronoi_volume_A3": 14.1, "largest_move_of_the_host_A": 0.14, "guest_Bader_charge_e": 0.9, "segregation_energy_eV": -0.06}}, {"form": "off its site, 0.8 Å from the plane, with one Si site left empty 2.8 Å away", "such_places_per_nm2": 4.72, "r²SCAN": {"site_without_the_guest": {"neighbours": "4 Co at a mean 2.29 Å and 6 Si at a mean 2.60 Å", "Voronoi_volume_A3": 12.9}, "guest_off_that_site_A": 2.82, "guest_to_neighbours_A": {"Si": [2.53, 2.53, 2.54, 2.54, 2.59, 2.7, 2.7, 2.88, 3.05], "Co": [2.69, 2.8, 2.85, 2.87, 2.87, 3.03, 3.03]}, "guest_Voronoi_volume_A3": 13.4, "largest_move_of_the_host_A": 0.3, "guest_Bader_charge_e": 0.55, "segregation_energy_eV": 0.21}}, {"form": "off its site, 0.8 Å from the plane, with one Si site left empty 2.8 Å away", "such_places_per_nm2": 4.72, "r²SCAN": {"site_without_the_guest": {"neighbours": "4 Co at a mean 2.32 Å and 6 Si at a mean 2.61 Å", "Voronoi_volume_A3": 13.1}, "guest_off_that_site_A": 2.79, "guest_to_neighbours_A": {"Si": [2.54, 2.54, 2.54, 2.54, 2.61, 2.66, 2.66, 2.83, 3.07], "Co": [2.72, 2.81, 2.86, 2.87, 2.89, 3.03, 3.04]}, "guest_Voronoi_volume_A3": 13.4, "largest_move_of_the_host_A": 0.3, "guest_Bader_charge_e": 0.54, "segregation_energy_eV": 0.35}}], "lowest_form": {"segregation_energy_eV": {"r²SCAN": -0.86, "PBEsol": -1.06, "RPBE": -0.88}, "agreement": "The methods agree on the sign. In r²SCAN, PBEsol and RPBE the boundary binds the guest. They span 0.20 eV, or 19% of the largest."}, "cohesion": {"method": "The cell is parted at the weakest cut that was found for the clean boundary (others may be as weak) by 13 Å of vacuum, with a dipole correction, and relaxed. The change in the work of separation is the guest's energy on the faces less that in its lowest form at the boundary (Rice and Wang's measure), so a positive one strengthens it and a negative one embrittles it. This is ideal brittle parting, with no plasticity, and it matters only as far as the guest gathers there. r²SCAN relaxed 4 of the potential's forms on the faces.", "lab_check": "Too few measurements could be compared to pass or fail our changes to cohesion in conducting compounds. r²SCAN had the right sign for 0 of 2 guests that mechanical tests find to strengthen NiAl's boundaries, or for 2 of 2 with the guest left where the cut finds it. No other compound was checked.", "with_the_guest_in_its_lowest_form_on_or_just_under_either_face": {"form": "in place of Si, 1.4 Å beneath the outermost plane of a face that ends in Co and Si", "r²SCAN": {"site_without_the_guest": {"neighbours": "4 Co at a mean 2.30 Å and 6 Si at a mean 2.61 Å", "Voronoi_volume_A3": 13.1}, "guest_to_neighbours_A": {"Co": [2.31, 2.33, 2.33, 2.4], "Si": [2.59, 2.59, 2.62, 2.72, 2.77, 2.77]}, "guest_Voronoi_volume_A3": 14.0, "largest_move_of_the_host_A": 0.15, "guest_Bader_charge_e": 0.86, "change_in_work_function_eV": -0.06, "segregation_energy_eV": -0.37}, "change_in_work_of_separation_eV_per_guest": {"r²SCAN": 0.49, "PBEsol": 0.73, "RPBE": 0.58}, "at_this_coverage": {"r²SCAN": {"J_m2": 0.06, "percent_of_the_clean_work": 2.2}}, "agreement": "The methods agree on the sign. In r²SCAN, PBEsol and RPBE it raises the work of separation of the boundary. They span 0.24 eV, or 33% of the largest."}, "with_the_guest_left_where_that_cut_finds_it": {"form": "1.2 Å beneath the outermost plane of a face that ends in Co and Si, though open to the vacuum, with one Si site left empty 2.2 Å away", "r²SCAN": {"site_without_the_guest": {"neighbours": "3 Co at a mean 2.28 Å and 4 Si at a mean 2.64 Å"}, "guest_off_that_site_A": 2.19, "guest_to_neighbours_A": {"Si": [2.43, 2.45, 2.48, 2.51, 2.51], "Co": [2.49, 2.57, 2.68, 2.69]}, "largest_move_of_the_host_A": 0.31, "guest_Bader_charge_e": 0.4, "change_in_work_function_eV": -0.08, "segregation_energy_eV": 0.83}, "change_in_work_of_separation_eV_per_guest": {"r²SCAN": 1.69, "PBEsol": 1.98, "RPBE": 1.67}, "at_this_coverage": {"r²SCAN": {"J_m2": 0.21, "percent_of_the_clean_work": 7.7}}, "agreement": "The methods agree on the sign. In r²SCAN, PBEsol and RPBE it raises the work of this parting, which isn't the easiest. They span 0.31 eV, or 16% of the largest."}}, "structure": {"about": "The lowest form at the boundary, relaxed in r²SCAN, in Å, from the guest outwards. The boundary is normal to z.", "cell": [[11.276, 0.0, 0.0], [0.0, 11.276, 0.0], [0.0, 0.0, 24.979]], "atoms": "W 0.00 0.00 0.00; Si -1.84 -1.61 -0.05; Si -1.77 1.16 1.26; Si 2.16 1.34 0.01; Si 0.26 -1.46 -2.08; Si -1.72 1.56 -1.13; Si 2.15 -1.44 -0.08; Co 0.34 2.21 1.38; Co 0.20 -2.74 -0.27; Co 0.43 2.45 -1.25; Si 0.14 0.40 2.79; Si 0.20 -2.11 1.87; Co -1.67 -0.34 -2.28; Co 2.04 0.02 -2.01; Co -1.68 -0.86 2.20; Co 2.00 -0.59 2.04; Si 0.13 0.91 -2.84; Si 0.22 4.15 0.19; Si -1.66 3.54 1.89; Si -3.59 -1.49 -1.99; Si -1.67 -4.01 -0.63; Si 2.04 -3.94 -0.65; Co -3.62 2.29 1.39; Si -3.61 0.35 2.73; Si 2.07 3.59 1.91; Si -3.58 -2.15 1.84; Si 3.88 -1.39 -1.96; Co 3.80 2.16 1.37; Si -1.71 -2.23 -3.62; Co 0.23 -3.47 -3.00; Si -3.58 0.89 -2.75; Co -3.62 -2.86 -0.30; Si 0.19 2.90 3.62; Si -1.64 4.02 -1.63; Si 2.08 -2.15 -3.59; Co 3.71 2.53 -1.34; Co -3.59 2.73 -1.40; Si 0.18 -4.65 0.97; Si 3.89 -2.07 1.84; Si -1.73 -0.28 4.49; Co 3.93 -2.77 -0.28; Si 3.96 0.35 2.75; Si 0.20 3.36 -3.47; Si -1.73 0.29 -4.51; Si -1.73 -2.75 3.60; Si 2.05 4.09 -1.64; Si 2.05 -2.66 3.56; Si 2.04 -0.24 4.46; Si 2.05 0.33 -4.46; Si 3.98 0.89 -2.82; Co 0.15 0.99 4.94; Co 0.19 -3.98 3.16; Co 0.16 1.55 -4.95; Si -3.60 4.21 0.21; Co -1.66 5.31 0.44; Si -5.45 -1.46 -0.07; Si 3.88 4.13 0.19; Si -5.49 1.02 1.16; Si -1.68 -4.72 -2.86; Co 2.05 5.40 0.44; Si -5.49 1.54 -1.12; Co -3.59 -3.51 -3.04; Si -3.61 2.89 3.61; Si 2.06 -4.78 -2.83; Co -5.46 -0.35 -2.31; Co -5.46 -0.91 2.23; Co 3.89 -3.44 -2.97; Si -3.60 -4.73 0.97; Si 0.18 -2.86 -5.30; Co -1.70 4.14 4.04; Si 3.91 2.86 3.61; Si -1.73 2.25 5.36; Si -3.59 3.40 -3.55; Si -1.69 -5.25 2.72; Co -3.60 0.98 4.91; Si 2.05 2.25 5.36; Si 3.92 -4.66 0.98; Co 2.05 4.17 4.06; Co -1.71 -1.61 -5.77; Si 3.91 3.36 -3.51; Si 2.05 -5.25 2.72; Co -3.59 -4.04 3.15; Co -1.66 4.62 -3.88; Si 0.16 -0.34 -6.26; Si -1.71 2.81 -5.35; Co 2.05 -1.57 -5.73; Co -3.58 1.55 -4.93; Si 0.15 -0.88 6.27; Si 0.16 -3.39 5.39; Co 3.92 0.97 4.93; Co 2.05 4.61 -3.92; Si 2.05 2.81 -5.36; Co 3.90 -3.96 3.16; Co -1.72 -2.15 5.84; Co 2.04 -2.12 5.80; Co 3.93 1.54 -4.95; Si -5.54 3.49 1.88; Si -5.51 -4.01 -0.62; Si -5.47 -2.23 -3.62; Si 0.19 -5.36 -4.42; Si -3.59 -2.87 -5.30; Si -5.55 4.00 -1.64; Si 0.17 5.41 4.52; Si -5.47 -0.29 4.49; Si -5.45 0.30 -4.53; Si -5.46 -2.77 3.62; Si 3.93 -2.86 -5.30; Si -3.59 -0.34 -6.26; Si -3.60 -0.88 6.27; Si -3.60 -3.41 5.37; Si 0.16 1.60 7.16; Si 3.93 -0.34 -6.27; Si 3.93 -0.89 6.28; Si 0.17 2.20 -7.14; Si 3.92 -3.40 5.39; Co -5.53 5.30 0.45; Si -5.49 -4.74 -2.85; Si -3.59 -5.41 -4.41; Si -3.60 5.38 4.52; Si 3.92 -5.36 -4.41; Co -5.50 4.14 4.04; Si -5.48 2.24 5.36; Si -1.72 4.76 6.25; Si 3.92 5.43 4.52; Si -5.49 -5.26 2.72; Si -1.72 -3.49 -7.09; Co -5.47 -1.61 -5.78; Si 2.05 -3.46 -7.07; Co 0.17 -4.73 -6.61; Si 2.04 4.77 6.27; Si -3.60 1.59 7.13; Si -5.47 2.81 -5.36; Co -5.51 4.62 -3.89; Si -1.71 -0.93 -7.97; Co -1.72 2.86 7.56; Si 2.05 -0.93 -7.96; Si -3.59 2.19 -7.12; Si -1.70 5.27 -6.16; Co -5.47 -2.15 5.85; Si 3.92 1.59 7.14; Co 2.04 2.86 7.56; Si -1.72 -1.55 8.04; Si 2.05 5.28 -6.19; Si 2.04 -1.54 8.03; Si -1.72 -4.01 7.21; Si 3.92 2.19 -7.13; Si 2.04 -4.00 7.19; Co 0.16 0.33 -8.47; Co -1.71 3.44 -7.57; Co 0.16 -0.29 8.52; Co 0.16 -5.25 6.74; Co 2.04 3.44 -7.58; Co -3.59 -4.76 -6.60; Si 0.16 4.10 8.01; Co 3.92 -4.73 -6.61; Si -1.72 0.97 8.88; Si 2.04 0.97 8.88; Co -3.59 0.33 -8.47; Si -1.72 1.58 -8.94; Co -3.60 -0.28 8.52; Co -3.60 -5.26 6.74; Si 0.16 4.71 -7.99; Si 2.04 1.58 -8.94; Co 3.92 0.33 -8.48; Co 3.92 -0.29 8.52; Co 3.92 -5.25 6.75; Si -5.48 4.76 6.25; Si -5.47 -3.49 -7.09; Si -3.60 4.09 8.01; Si -5.47 -0.93 -7.98; Si 0.16 -4.08 -8.84; Co -5.48 2.86 7.56; Si -5.48 5.27 -6.17; Si 3.92 4.10 8.01; Co -1.72 -2.82 -9.28; Si -5.48 -1.55 8.05; Si 0.16 -1.58 -9.74; Si 0.16 -2.16 9.64; Co 2.04 -2.81 -9.27; Si -5.47 -4.02 7.21; Si -3.59 4.70 -7.99; Co -5.47 3.44 -7.58; Si 3.93 4.71 -7.99; Si 0.16 -4.71 8.91; Co -1.72 -3.42 9.52; Co 2.04 -3.42 9.50; Si -3.60 -4.09 -8.83; Si -5.48 0.97 8.88; Si -1.72 3.44 9.75; Si 3.92 -4.08 -8.83; Si -3.60 -1.58 -9.74; Si -3.60 -2.16 9.64; Si 2.04 3.44 9.75; Si -5.47 1.58 -8.94; Si 3.92 -1.58 -9.74; Si 3.92 -2.16 9.64; Si 0.16 0.91 -10.63; Si -3.60 -4.71 8.91; Si -1.72 4.07 -9.77; Si 2.04 4.08 -9.77; Si 3.92 -4.71 8.91; Si 0.16 0.23 10.81; Co -5.47 -2.82 -9.28; Si -3.60 0.92 -10.63; Co -1.72 1.56 11.03; Co 0.16 4.67 10.28; Co 2.04 1.56 11.03; Si 3.92 0.92 -10.64; Si -3.60 0.23 10.81; Si 3.92 0.23 10.81; Co -5.48 -3.42 9.53; Co 0.16 5.34 -10.24; Co -1.72 2.21 -11.24; Co 2.04 2.22 -11.25; Si -5.48 3.44 9.75; Si 0.16 2.74 11.39; Si -1.72 -4.69 -10.61; Si 2.04 -4.69 -10.60; Si -1.72 -2.20 -11.47; Co -3.60 4.67 10.28; Si 2.04 -2.20 -11.47; Si 0.16 3.48 -11.36; Si -5.48 4.07 -9.77; Co 3.92 4.67 10.28; Si -1.72 -5.46 10.56; Co 0.16 -0.97 -12.00; Si 2.04 -5.46 10.56; Co -3.60 5.34 -10.24; Co 3.92 5.34 -10.24; Si 0.16 -2.90 11.87; Si -3.60 2.74 11.39; Si 3.92 2.74 11.39; Si -1.72 0.18 -12.28; Si -3.60 3.48 -11.36; Co -5.48 1.56 11.03; Si 2.04 0.18 -12.28; Si 3.92 3.48 -11.36; Co -3.60 -0.97 -12.00; Co 3.92 -0.97 -12.00; Co -5.48 2.21 -11.25; Si -3.60 -2.90 11.87; Si -5.48 -4.69 -10.61; Si 3.92 -2.90 11.87; Si -5.48 -2.20 -11.47; Co -1.72 -4.07 12.23; Co 2.04 -4.07 12.23; Si -5.48 -5.46 10.56; Si -5.48 0.18 -12.28; Si 0.16 -5.41 12.45; Co -5.48 -4.07 12.23; Si -3.60 -5.41 12.45; Si 3.92 -5.41 12.45"}, "run_times": ["relaxations with the learned potential PET-MAD, which propose the guest's sites, 3 runs (96 to 252 atoms): 76 to 799 s each on 16 vCPUs (AMD EPYC).", "r²SCAN relaxation, 2 runs (96 atoms): 70 to 95 s each on 8 vCPUs (AMD EPYC).", "r²SCAN single point, with a search for lower electronic states, in the DFT code, 2 runs (96 atoms): 477 to 638 s each on 8 vCPUs (AMD EPYC).", "PBEsol stresses of the perfect crystal, for its lattice, in the DFT code (3 atoms): 6 s on 16 vCPUs (AMD EPYC).", "PBEsol single point, with a search for lower electronic states, in the DFT code, 2 runs (96 atoms): 176 to 206 s each on 8 vCPUs (AMD EPYC).", "RPBE stresses of the perfect crystal, for its lattice, in the DFT code (3 atoms): 6 s on 16 vCPUs (AMD EPYC).", "RPBE single point, with a search for lower electronic states, in the DFT code, 2 runs (96 atoms): 163 to 223 s each on 8 vCPUs (AMD EPYC).", "r²SCAN relaxation (252 atoms): 13 s on one H200.", "r²SCAN relaxation, 8 runs (252 atoms): 293 to 706 s each on 16 vCPUs (AMD EPYC, Intel Xeon, Intel Xeon 6975P-C).", "r²SCAN single point, with a search for lower electronic states, in the DFT code, 2 runs (252 atoms): 66 to 96 s each on one H200.", "r²SCAN single point, with a search for lower electronic states, in the DFT code, 9 runs (252 atoms): 66 to 125 s each on one H100.", "PBEsol single point, with a search for lower electronic states, in the DFT code, 3 runs (252 atoms): 32 to 62 s each on one H100.", "PBEsol single point, with a search for lower electronic states, in the DFT code, 2 runs (252 atoms): 31 to 41 s each on one H200.", "RPBE single point, with a search for lower electronic states, in the DFT code, 3 runs (252 atoms): 38 to 57 s each on one H100.", "RPBE single point, with a search for lower electronic states, in the DFT code, 2 runs (252 atoms): 40 to 48 s each on one H200.", "r²SCAN relaxation, 5 runs (252 atoms): 18 to 24 s each on one H100."]}